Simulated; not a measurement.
{"formula": "Sr(OH)2", "space_group": "Pnma", "property": "relaxed structure and ground state", "method": {"name": "revPBE", "program": "dft", "in_general": "The crystal is relaxed with density functional theory in a plane-wave PAW code, using revPBE, a GGA functional, with spin. DFT starts from a learned potential's guess (PET-MAD or PET-OMat) where that lies near the starting structure, and from the starting structure too where the guess goes far. A few collinear magnetic orders are tried wherever a moment survives, and the relaxation keeps the starting symmetry unless such an order lowers it. All this is at 0 K, for perfectly ordered crystals, without zero-point energy, spin–orbit coupling, a Hubbard U or long-range dispersion forces."}, "values": {"volume_Å3_per_atom": 14.21, "density_g_per_cm3": 2.84, "formation_energy_eV_per_atom": -1.723, "band_gap_eV": 3.83, "least_direct_gap_eV": 3.83, "magnetic_order": "none"}, "structure": {"cell": {"a": 12.996, "b": 3.929, "c": 5.565}, "sites": [["Sr", "4c", 0.134, 0.25, 0.0235], ["O", "4c", 0.4602, 0.25, 0.7266], ["O", "4c", 0.3032, 0.25, 0.2587], ["H", "4c", 0.3491, 0.25, 0.1207], ["H", "4c", 0.4825, 0.25, 0.8926]], "relaxed_in": "revPBE", "starting_structure": "a calculated one from the Materials Project", "before_relaxation": {"space_group": "Pnma", "cell": {"a": 9.838, "b": 3.913, "c": 6.011}, "sites": [["Sr", "4c", 0.1595, 0.25, 0.1024], ["O", "4c", 0.3752, 0.25, 0.8731], ["O", "4c", 0.3937, 0.25, 0.3457], ["H", "4c", 0.4079, 0.25, 0.1849], ["H", "4c", 0.4735, 0.25, 0.8713]]}}, "notes_on_the_results": {"notes": ["Relaxed Sr(OH)₂: space group Pnma, 20 atoms in the primitive cell, 14.21 Å³ per atom, 2.84 g/cm³", "Neighbours: Sr has 6 O at 2.56 to 2.65 Å [SrO₆ octahedron, angles 80 to 101°]. O1 has 1 H at 0.97 Å and 3 Sr (2 at 2.58 and 1 at 2.65 Å). O2 has 1 H at 0.97 Å and 3 Sr (1 at 2.56 and 2 at 2.59 Å). H1 has 1 O at 0.97 Å, and faces 1 O at 2.63 Å (O–H···O 176°). H2 has 1 O at 0.97 Å, and faces 2 O at 2.98 Å (O–H···O 139°, beyond van der Waals contact). The shortest Sr–Sr distance is 3.93 Å.", "DFT ends in this structure from a learned potential's guess, which lay near the starting structure.", "Formation energy: −1.723 eV per atom, from fcc Sr (space group Fm-3m, ferromagnetic in revPBE, unlike the real metal), O₂ molecules and H₂ molecules.", "Magnetism: no moments survive from a start with parallel spins.", "Band gap (revPBE): 3.83 eV, direct, at Γ."]}, "run_times": {"this_calculation": ["revPBE single point, 2 runs (20 atoms): 6 s (40 k-points, spin-polarised) and 8 s (140 k-points) on 4 vCPUs (AMD EPYC).", "revPBE relaxation, 2 runs (20 atoms): 6 s (32 k-points, 2 steps) and 19 s (40 k-points, 21 steps) on 4 vCPUs (AMD EPYC).", "revPBE single point with band energies (20 atoms, 32 k-points, bands at 80 k-points): 5 s on 16 vCPUs (AMD EPYC).", "revPBE single point with band energies (20 atoms, 32 k-points, bands at 16 k-points): 6 s on 4 vCPUs (AMD EPYC).", "Together these used 4.3 vCPU-minutes."]}}